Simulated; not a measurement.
{"formula": "Bi2ZnZrO6", "space_group": "R3", "property": "point defect", "of": {"defect": "Pb on Bi's site", "site": ["Bi", "3a", 0, 0, 0]}, "method": {"name": "HSE06 supercell at one k-point, with the atoms held where r²SCAN left them after a search in PBEsol, and corrected for its size", "program": "VASP 6.6.1, with our DFT code for the band gap and the permittivities, and pydefect 0.10.1 for the correction"}, "notes": ["Spin–orbit coupling is left out, and could move a level in the 6p shell of Pb by half an eV or more, though hardly one in its 6s shell.", "Only the nearest neighbours are listed, so longer bonds may be left out.", "In such a compound of Bi, HSE06's gap may be too wide as well as too narrow, and the levels' depths err with it.", "The remaining notes are on the crystal's structure and ground state.", "With spin–orbit coupling a gap in r²SCAN is usually too narrow, so it needn't be nearer the real one than the gap without."], "caution": "Some of these results are doubtful; see the notes after them.", "values": {"host_band_gap_eV": 4.26, "stable_charges": null, "transition_levels": [{"charges": "+1/-1", "above_valence_band_eV": null, "below_conduction_band_eV": null}]}, "structure": {"cell": {"a": 5.761, "c": 14.417}, "sites": [["Bi", "3a", 0, 0, 0], ["Bi", "3a", 0, 0, 0.4999], ["Zn", "3a", 0, 0, 0.2215], ["Zr", "3a", 0, 0, 0.7154], ["O", "9b", 0.0991, 0.3549, 0.7763], ["O", "9b", 0.0974, 0.7345, 0.2766]], "relaxed_in": "r²SCAN", "starting_structure": "a calculated one from the Alexandria database"}, "ground_state": {"method": "r²SCAN", "program": "our DFT code", "energy_above_hull_meV_per_atom": 74, "magnetic_order": "none"}, "notes_on_the_results": {"notes": ["Charges from +1 to −1 were calculated, in a supercell of 60 atoms whose images lie 10.0 Å apart. There, at one mean-value k-point, away from Γ, VASP relaxed ten defect structures with PBEsol, and then, with r²SCAN, the best at each charge that the defect held. A relaxation stops, often at its first step in the second functional, once it is predicted to gain under 4 meV more in the first or 8 meV in the second, and that gain is counted. One that runs out of steps may have up to 50 meV left. The size correction (after Kumagai and Oba) uses a static permittivity of 26 to 39 by axis. Of two sites it is on the one that is lowest at a charge of −1, by 0.03 eV in PBEsol. Its other charges were started only there, and on another site its levels may differ.", "VASP then ran HSE06 on four of the defect's structures and on the perfect cell, with the atoms held. Those are the states that were stable in r²SCAN or might become so, and the hybrid hasn't tested any other charge. The valence-band top is the perfect cell's highest level, moved by r²SCAN's step from its k-point to the true top, and the gap of 4.3 eV is HSE06's by our DFT code. These values leave out spin–orbit coupling, which narrows the ground state's gap by 0.44 eV.", "The study in r²SCAN has these doubts. At a charge of +1, but for the move of the valence-band top to HSE06's, holes are bound hardly more deeply than in the perfect crystal, if at all, and may lie on the host. So that charge isn't counted. Whether a charge more positive than −1 is stable isn't known, since that turns on an energy that this method can't give. The hybrid ran only on its structures, so a level beside a charge of +1 isn't settled here either.", "As the Fermi level rises through the gap, the defect's charge seems to go from +1 to −1. (+1/−1) isn't settled, and came out 1.22 eV above the valence-band top and 3.04 eV below the conduction-band bottom. It takes more than one electron at once (negative U), and there the charge 0 lies 0.30 eV higher.", "Counting from the valence-band top, the study from r²SCAN's energies, in the same gap, has (+1/−1) at 1.25 eV. Not all of that study's levels are settled.", "At a charge of −1, it has 6 O at 2.53 to 2.59 Å, where Bi had 6 O at 2.26 to 2.54 Å. At a charge of +1, it has 6 O at 2.26 Å, where Bi had 6 O at 2.26 to 2.54 Å.", "The remaining notes are on the crystal's structure and ground state.", "Without spin–orbit coupling, a wide gap in r²SCAN of an oxide of Bi is typically within about 10% of the measured edge of absorption."], "on_the_method": {"known_error": "Only two deep acceptors' levels were checked, which were 0.06 and 0.13 eV deeper than measured."}}, "run_times": {"this_property": ["Our DFT code, r²SCAN single point (10 atoms, 4×4×4 k-mesh): 6 s on 4 vCPUs (AMD EPYC).", "Our DFT code, HSE06 single point with band energies (10 atoms, 50 k-points, bands at 2 k-points): 28 s on 16 vCPUs (Intel Xeon).", "Our DFT code, r²SCAN single point with band energies (10 atoms, 5×5×5 k-mesh, bands at 4 k-points): 9 s on 4 vCPUs (AMD EPYC).", "Our DFT code, r²SCAN DFPT Γ-point phonons, permittivity and Born charges with their ground state (10 atoms, 4×4×4 k-mesh, further k-points of its own for the field's response): 21 s on 16 vCPUs (AMD EPYC).", "pydefect, finite-size charge corrections, 17 runs: 2 to 3 s each on 4 vCPUs, summing to 38 s.", "Its runs, timed or not, include those on the perfect crystal, and the semilocal search for the defect's structures."]}}